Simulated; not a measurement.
{"formula": "Fe2GeO4", "space_group": "I4_1/a", "property": "the band gap as a Kohn–Sham gap plus an explicit derivative discontinuity", "method": {"name": "the GLLB-SC potential, starting from the crystal as relaxed in r²SCAN+U (U = 2.5 eV on Fe)", "program": "GPAW 26.7.0", "in_general": "Kuisma and colleagues' potential (2010) models exact exchange, and jumps when an electron is added. It runs self-consistently on the ground state's structure, in any antiferromagnetic order, without spin–orbit coupling. Against measured gaps (Tran and Blaha's list, 2017), at measured cells, ours err by 0.35 eV without bias for 29 common s–p semiconductors. They average 0.8 eV too high for 19 wide-gap insulators, and 0.9 too low for four copper(I) compounds. GPAW gives the levels and the discontinuity, and our own scripts find the band edges. Any check in JDFTx uses pseudopotentials from an atomic solver of our own, since it can't read GPAW's files."}, "values": {"band_gap_in_GLLB-SC_in_eV": null, "excess_of_the_least_direct_gap_over_the_band_gap_in_GLLB-SC_in_eV": null}, "structure": {"origin_choice": 2, "cell": {"a": 5.953, "c": 8.469}, "sites": [["Fe", "8c", 0, 0, 0], ["Ge", "4b", 0, 0.25, 0.625], ["O", "16f", 0.0054, 0.0062, 0.7463]], "relaxed_in": "r²SCAN+U (U = 2.5 eV on Fe)", "starting_structure": "a measured one from the Crystallography Open Database"}, "notes_on_the_results": {"notes": ["Band gap in GLLB-SC, by GPAW, on the structure and in the magnetic order that r²SCAN+U gave: not settled, since the electrons did not reach self-consistency."]}, "run_times": {"this_calculation": ["GPAW, GLLB-SC ground state and band-edge search, with its SCF unconverged (28 atoms, 32 k-points, spin-polarised): 44 min on 16 vCPUs (Intel Xeon)."]}}